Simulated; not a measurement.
{"formula": "TaCuAu2", "space_group": "P4mm", "property": "electric field gradients and quadrupole couplings", "method": {"name": "r²SCAN", "program": "dft", "known_error": "These runs use's own PAW data, which differ from the ground state's."}, "notes": ["The gradients are for atoms at rest. Vzz is the tensor's principal value of largest size. A coupling is the size of eQVzz/h, for the isotope's tabulated quadrupole moment Q (Stone, IAEA, INDC(NDS)-0833, 2021). A site's number counts its element's sites in the structure's order.", "Spin–orbit coupling is left out, which can move the gradients at and beside Ta and Au. In our tests it moved some heavy elements' by next to nothing, and Bi's in Bi₂Se₃ by over half."], "caution": "Some of these results are doubtful; see the notes after them.", "structure": {"cell": {"a": 2.88, "c": 7.745}, "sites": [["Ta", "1a", 0, 0, 0], ["Cu", "1b", 0.5, 0.5, 0.2325], ["Au", "1a", 0, 0, 0.456], ["Au", "1b", 0.5, 0.5, 0.7365]], "relaxed_in": "r²SCAN", "starting_structure": "a calculated one from the Alexandria database"}, "values": {"sites": {"Ta": {"Vzz_1e21_V_per_m2": 12.9, "asymmetry": 0.0, "isotope": "181Ta", "quadrupole_coupling_size_MHz": 990, "highest_NQR_line_MHz": 212}, "Cu": {"Vzz_1e21_V_per_m2": -1.73, "asymmetry": 0.0, "isotope": "63Cu", "quadrupole_coupling_size_MHz": 9.22, "highest_NQR_line_MHz": 4.61}, "Au1": {"Vzz_1e21_V_per_m2": 6.53, "asymmetry": 0.0, "Vzz_axis": "along c", "isotope": "197Au", "quadrupole_coupling_size_MHz": 86.4, "highest_NQR_line_MHz": 43.2}, "Au2": {"Vzz_1e21_V_per_m2": -5.94, "asymmetry": 0.0, "Vzz_axis": "along c", "isotope": "197Au", "quadrupole_coupling_size_MHz": 78.6, "highest_NQR_line_MHz": 39.3}}}, "ground_state": {"method": "r²SCAN", "program": "dft", "energy_above_hull_meV_per_atom": 88, "magnetic_order": "none"}, "notes_on_the_results": {"notes": ["By Löwdin's projections in the DFT code, Au1's d orbitals hold 9.76 electrons, and dxy + dx²−y² − (dxz + dyz)/2 − dz² is +0.01, with z along the axis of Vzz; Au2's d orbitals hold 9.62 electrons, and dxy + dx²−y² − (dxz + dyz)/2 − dz² is +0.03, with z along the axis of Vzz. These counts move charge from anions to cations, so they compare only between sites with like neighbours, and to about 0.03 electron. A positive imbalance makes Vzz more positive, but uneven p orbitals, which aren't counted, often outweigh it.", "The gradient at Au1 and Au2 is less sure than the known error says. Those of linear gold(I) were 11 to 38% too small, and those of square-planar gold(III) up to 1.9 mm/s off, most of all where the measured one is near zero.", "At Ta and Cu, a coarser mesh of k-points may change the gradient by up to a quarter, or by 0.04 × 10²¹ V/m² where it is small."]}, "run_times": {"this_property": ["r²SCAN single point with electric field gradients (4 atoms, 15,680 k-points): 2.9 min on 4 vCPUs (Intel Xeon).", "r²SCAN single point with electric field gradients on a coarser k-mesh as a check (4 atoms, 6,174 k-points): 2.8 min on 4 vCPUs (Intel Xeon).", "r²SCAN single point (4 atoms, 3,072 k-points): 29 s on 4 vCPUs (Intel Xeon).", "Together these used 25 vCPU-minutes."]}}